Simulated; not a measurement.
{"material": "amorphous Si₀.₇Ba₀.₃O₁.₇ on GaN", "family": "amorphous insulators on GaN and silicon carbide", "design": {"channel": "GaN", "host": "Si", "guest": "Ba", "share": 0.3, "nitrogen": 0}, "what": "one periodic stack of amorphous Si₀.₇Ba₀.₃O₁.₇ and GaN(0001), with two interfaces", "formula": "Ba13Ga120H18N120O82Si30", "method": "Quenched from the melt with the learned potential PET-MAD, and partly relaxed in r²SCAN with the channel's inner planes held. The barriers use this stack's line-up, HSE06 edges for the channel, and dielectric-dependent PBE0 edges for the vibrating glass. The channel is two mirrored halves, whose backs are capped with hydrogen and face each other across a gap.", "check_against_measurements": {"summary": "Barriers for holes were compared with 18 photoemission values from three groups, mostly of simple oxides on GaN. A change of insulator within one group's values was 0.63 eV off, against 1.03 eV for predicting no change, but among the metal oxides alone it was hardly better than predicting no change. Barriers for electrons failed the same check (1.6 eV off, no better than no change), and oxynitrides, the interface's own dipole and the other properties are unchecked.", "properties": {"barrier for holes": {"bar": "missed, with an error in a change of 0.63 eV, where 0.5 was allowed and predicting no change gives 1.03", "least_change_taken_as_resolved": "0.65 eV"}}, "failed": {"barrier for electrons": "an error in a change of 1.63 eV, against a bar of 0.50 and 1.60 for predicting no change"}}, "known_limit": "Against 12 measured cases on GaN and SiC, ten of this method's conduction edges were within about 0.8 eV, as often high as low. MgO's was about 3 eV too low, and that of an oxide of Al and Ti 1.5 eV too high. So a change in the barrier for electrons between insulators was no better than predicting none.", "caveats": ["By our own rule, a cell is partly crystallised if its cations' strongest Bragg peak is over half a perfect crystal's. Glassy ones have 0.15 to 0.4 of it, and some lie between.", "The hybrid's gaps of these glasses can miss those of real films by about 2 eV either way. Silica's is 9.9 eV against a measured 8.9 (Afanas'ev and Stesmans, 2000), and MgO's barriers on GaN are 2.3 eV for holes and 0.1 for electrons, against a measured 1.2 and 2.8 (Supardan and colleagues, 2019)."], "against_photoemission": "This very pair wasn't compared. In the check's SiO₂ on GaN, the barrier for holes is within 0.1 eV of the median of 2 series of measurements (whose values span 1.2 eV). This design may miss by another amount.", "quench_ps": 13.8, "partly_crystallised": false, "strongest_bragg_peak_of_the_cations": 0.225, "barriers_ev": {"electrons": 2.462, "holes": 2.053}, "r2scan_gap_at_one_k_point_ev": 2.111, "largest_force_left_ev_angstrom": 0.05, "structure_from_learned_potential": {"lattice_angstrom": [[9.567, 5.524, 0.0], [-9.567, 5.524, 0.0], [0.0, 0.0, 49.849]], "sites_fractional": [["Ga", 0.0003, 0.5, 0.5609], ["Ga", 0.1695, 0.8397, 0.5625], ["Ga", 0.9978, 0.9982, 0.566], ["Ga", 0.1597, 0.3245, 0.5632], ["Ga", 0.3254, 0.6592, 0.5628], ["Ga", 0.3392, 0.1666, 0.56], ["Ga", 0.4904, 0.49, 0.5631], ["Ga", 0.6656, 0.828, 0.5637], ["Ga", 0.505, 0.9982, 0.5599], ["Ga", 0.6706, 0.333, 0.5625], ["Ga", 0.831, 0.6616, 0.5615], ["Ga", 0.8357, 0.1709, 0.5648], ["N", 0.1653, 0.6704, 0.5501], ["N", 0.3374, 0.0004, 0.5484], ["N", 0.1672, 0.1599, 0.5508], ["N", 0.326, 0.4934, 0.55], ["N", 0.4977, 0.8247, 0.5507], ["N", 0.5044, 0.3331, 0.5494], ["N", 0.6588, 0.6586, 0.5502], ["N", 0.8324, 0.0004, 0.5519], ["N", 0.669, 0.1662, 0.5491], ["N", 0.8354, 0.4999, 0.5488], ["N", 0.9998, 0.8338, 0.5503], ["N", 0.9998, 0.3338, 0.5491], ["Ga", 0.1664, 0.6674, 0.5107], ["Ga", 0.3336, 0.9998, 0.5098], ["Ga", 0.1658, 0.1651, 0.5111], ["Ga", 0.3321, 0.4987, 0.5109], ["Ga", 0.5, 0.8314, 0.5109], ["Ga", 0.5015, 0.334, 0.5104], ["Ga", 0.6652, 0.6654, 0.511], ["Ga", 0.8337, 0.0007, 0.512], ["Ga", 0.668, 0.1674, 0.5106], ["Ga", 0.8337, 0.5001, 0.5102], ["Ga", 0.0003, 0.8342, 0.5112], ["Ga", 0.9996, 0.3328, 0.5106], ["N", 0.0, 0.5, 0.4979], ["N", 0.1667, 0.8333, 0.4979], ["N", 0.0, 0.0, 0.4979], ["N", 0.1667, 0.3333, 0.4979], ["N", 0.3333, 0.6667, 0.4979], ["N", 0.3333, 0.1667, 0.4979], ["N", 0.5, 0.5, 0.4979], ["N", 0.6667, 0.8333, 0.4979], ["N", 0.5, 0.0, 0.4979], ["N", 0.6667, 0.3333, 0.4979], ["N", 0.8333, 0.6667, 0.4979], ["N", 0.8333, 0.1667, 0.4979], ["Ga", 0.0, 0.5, 0.4587], ["Ga", 0.1667, 0.8333, 0.4587], ["Ga", 0.0, 0.0, 0.4587], ["Ga", 0.1667, 0.3333, 0.4587], ["Ga", 0.3333, 0.6667, 0.4587], ["Ga", 0.3333, 0.1667, 0.4587], ["Ga", 0.5, 0.5, 0.4587], ["Ga", 0.6667, 0.8333, 0.4587], ["Ga", 0.5, 0.0, 0.4587], ["Ga", 0.6667, 0.3333, 0.4587], ["Ga", 0.8333, 0.6667, 0.4587], ["Ga", 0.8333, 0.1667, 0.4587], ["N", 0.1667, 0.6667, 0.4458], ["N", 0.3333, 1.0, 0.4458], ["N", 0.1667, 0.1667, 0.4458], ["N", 0.3333, 0.5, 0.4458], ["N", 0.5, 0.8333, 0.4458], ["N", 0.5, 0.3333, 0.4458], ["N", 0.6667, 0.6667, 0.4458], ["N", 0.8333, 1.0, 0.4458], ["N", 0.6667, 0.1667, 0.4458], ["N", 0.8333, 0.5, 0.4458], ["N", 0.0, 0.8333, 0.4458], ["N", 1.0, 0.3333, 0.4458], ["Ga", 0.1667, 0.6667, 0.4066], ["Ga", 0.3333, 1.0, 0.4066], ["Ga", 0.1667, 0.1667, 0.4066], ["Ga", 0.3333, 0.5, 0.4066], ["Ga", 0.5, 0.8333, 0.4066], ["Ga", 0.5, 0.3333, 0.4066], ["Ga", 0.6667, 0.6667, 0.4066], ["Ga", 0.8333, 1.0, 0.4066], ["Ga", 0.6667, 0.1667, 0.4066], ["Ga", 0.8333, 0.5, 0.4066], ["Ga", 0.0, 0.8333, 0.4066], ["Ga", 1.0, 0.3333, 0.4066], ["N", 0.0, 0.5, 0.3937], ["N", 0.1667, 0.8333, 0.3937], ["N", 0.0, 0.0, 0.3937], ["N", 0.1667, 0.3333, 0.3937], ["N", 0.3333, 0.6667, 0.3937], ["N", 0.3333, 0.1667, 0.3937], ["N", 0.5, 0.5, 0.3937], ["N", 0.6667, 0.8333, 0.3937], ["N", 0.5, 0.0, 0.3937], ["N", 0.6667, 0.3333, 0.3937], ["N", 0.8333, 0.6667, 0.3937], ["N", 0.8333, 0.1667, 0.3937], ["Ga", 0.0, 0.5, 0.3545], ["Ga", 0.1667, 0.8333, 0.3545], ["Ga", 0.0, 0.0, 0.3545], ["Ga", 0.1667, 0.3333, 0.3545], ["Ga", 0.3333, 0.6667, 0.3545], ["Ga", 0.3333, 0.1667, 0.3545], ["Ga", 0.5, 0.5, 0.3545], ["Ga", 0.6667, 0.8333, 0.3545], ["Ga", 0.5, 0.0, 0.3545], ["Ga", 0.6667, 0.3333, 0.3545], ["Ga", 0.8333, 0.6667, 0.3545], ["Ga", 0.8333, 0.1667, 0.3545], ["N", 0.1667, 0.6667, 0.3416], ["N", 0.3333, 1.0, 0.3416], ["N", 0.1667, 0.1667, 0.3416], ["N", 0.3333, 0.5, 0.3416], ["N", 0.5, 0.8333, 0.3416], ["N", 0.5, 0.3333, 0.3416], ["N", 0.6667, 0.6667, 0.3416], ["N", 0.8333, 1.0, 0.3416], ["N", 0.6667, 0.1667, 0.3416], ["N", 0.8333, 0.5, 0.3416], ["N", 0.0, 0.8333, 0.3416], ["N", 1.0, 0.3333, 0.3416], ["H", 0.3333, 1.0, 0.3211], ["H", 0.1667, 0.1667, 0.3211], ["H", 0.3333, 0.5, 0.3211], ["H", 0.5, 0.8333, 0.3211], ["H", 0.6667, 0.6667, 0.3211], ["H", 0.6667, 0.1667, 0.3211], ["H", 0.8333, 0.5, 0.3211], ["H", 0.0, 0.8333, 0.3211], ["H", 1.0, 0.3333, 0.3211], ["Ga", 0.9976, 0.4978, 0.9992], ["Ga", 0.1629, 0.8294, 0.9983], ["Ga", 0.0009, 0.001, 0.9996], ["Ga", 0.1653, 0.3331, 0.0012], ["Ga", 0.3328, 0.6661, 0.0005], ["Ga", 0.3315, 0.166, 0.0001], ["Ga", 0.4977, 0.5008, 0.9993], ["Ga", 0.6652, 0.8317, 0.0021], ["Ga", 0.4982, 0.9975, 0.0012], ["Ga", 0.6656, 0.3298, 0.9993], ["Ga", 0.8314, 0.6646, 0.9986], ["Ga", 0.8292, 0.164, 0.9988], ["N", 0.1657, 0.6653, 0.0125], ["N", 0.3286, 0.9967, 0.0119], ["N", 0.1656, 0.1651, 0.014], ["N", 0.3324, 0.4995, 0.0133], ["N", 0.4985, 0.8328, 0.014], ["N", 0.4998, 0.334, 0.0116], ["N", 0.6668, 0.6635, 0.013], ["N", 0.8338, 0.0003, 0.0123], ["N", 0.665, 0.1651, 0.0136], ["N", 0.8298, 0.4974, 0.0124], ["N", 0.9983, 0.8327, 0.0119], ["N", 0.9954, 0.3309, 0.0121], ["Ga", 0.1666, 0.6666, 0.0517], ["Ga", 0.3321, 0.9991, 0.0516], ["Ga", 0.1665, 0.1662, 0.0524], ["Ga", 0.3336, 0.5001, 0.0521], ["Ga", 0.4996, 0.8333, 0.0526], ["Ga", 0.5004, 0.3338, 0.0515], ["Ga", 0.6672, 0.6656, 0.052], ["Ga", 0.8341, 0.0008, 0.0518], ["Ga", 0.667, 0.1669, 0.0521], ["Ga", 0.8328, 0.4997, 0.0515], ["Ga", 0.9999, 0.8333, 0.0514], ["Ga", 0.999, 0.3331, 0.0516], ["N", 0.0, 0.5, 0.0649], ["N", 0.1667, 0.8333, 0.0649], ["N", 0.0, 0.0, 0.0649], ["N", 0.1667, 0.3333, 0.0649], ["N", 0.3333, 0.6667, 0.0649], ["N", 0.3333, 0.1667, 0.0649], ["N", 0.5, 0.5, 0.0649], ["N", 0.6667, 0.8333, 0.0649], ["N", 0.5, 0.0, 0.0649], ["N", 0.6667, 0.3333, 0.0649], ["N", 0.8333, 0.6667, 0.0649], ["N", 0.8333, 0.1667, 0.0649], ["Ga", 0.0, 0.5, 0.1042], ["Ga", 0.1667, 0.8333, 0.1042], ["Ga", 0.0, 0.0, 0.1042], ["Ga", 0.1667, 0.3333, 0.1042], ["Ga", 0.3333, 0.6667, 0.1042], ["Ga", 0.3333, 0.1667, 0.1042], ["Ga", 0.5, 0.5, 0.1042], ["Ga", 0.6667, 0.8333, 0.1042], ["Ga", 0.5, 0.0, 0.1042], ["Ga", 0.6667, 0.3333, 0.1042], ["Ga", 0.8333, 0.6667, 0.1042], ["Ga", 0.8333, 0.1667, 0.1042], ["N", 0.1667, 0.6667, 0.117], ["N", 0.3333, 1.0, 0.117], ["N", 0.1667, 0.1667, 0.117], ["N", 0.3333, 0.5, 0.117], ["N", 0.5, 0.8333, 0.117], ["N", 0.5, 0.3333, 0.117], ["N", 0.6667, 0.6667, 0.117], ["N", 0.8333, 1.0, 0.117], ["N", 0.6667, 0.1667, 0.117], ["N", 0.8333, 0.5, 0.117], ["N", 0.0, 0.8333, 0.117], ["N", 1.0, 0.3333, 0.117], ["Ga", 0.1667, 0.6667, 0.1563], ["Ga", 0.3333, 1.0, 0.1563], ["Ga", 0.1667, 0.1667, 0.1563], ["Ga", 0.3333, 0.5, 0.1563], ["Ga", 0.5, 0.8333, 0.1563], ["Ga", 0.5, 0.3333, 0.1563], ["Ga", 0.6667, 0.6667, 0.1563], ["Ga", 0.8333, 1.0, 0.1563], ["Ga", 0.6667, 0.1667, 0.1563], ["Ga", 0.8333, 0.5, 0.1563], ["Ga", 0.0, 0.8333, 0.1563], ["Ga", 1.0, 0.3333, 0.1563], ["N", 0.0, 0.5, 0.1691], ["N", 0.1667, 0.8333, 0.1691], ["N", 0.0, 0.0, 0.1691], ["N", 0.1667, 0.3333, 0.1691], ["N", 0.3333, 0.6667, 0.1691], ["N", 0.3333, 0.1667, 0.1691], ["N", 0.5, 0.5, 0.1691], ["N", 0.6667, 0.8333, 0.1691], ["N", 0.5, 0.0, 0.1691], ["N", 0.6667, 0.3333, 0.1691], ["N", 0.8333, 0.6667, 0.1691], ["N", 0.8333, 0.1667, 0.1691], ["Ga", 0.0, 0.5, 0.2084], ["Ga", 0.1667, 0.8333, 0.2084], ["Ga", 0.0, 0.0, 0.2084], ["Ga", 0.1667, 0.3333, 0.2084], ["Ga", 0.3333, 0.6667, 0.2084], ["Ga", 0.3333, 0.1667, 0.2084], ["Ga", 0.5, 0.5, 0.2084], ["Ga", 0.6667, 0.8333, 0.2084], ["Ga", 0.5, 0.0, 0.2084], ["Ga", 0.6667, 0.3333, 0.2084], ["Ga", 0.8333, 0.6667, 0.2084], ["Ga", 0.8333, 0.1667, 0.2084], ["N", 0.1667, 0.6667, 0.2212], ["N", 0.3333, 1.0, 0.2212], ["N", 0.1667, 0.1667, 0.2212], ["N", 0.3333, 0.5, 0.2212], ["N", 0.5, 0.8333, 0.2212], ["N", 0.5, 0.3333, 0.2212], ["N", 0.6667, 0.6667, 0.2212], ["N", 0.8333, 1.0, 0.2212], ["N", 0.6667, 0.1667, 0.2212], ["N", 0.8333, 0.5, 0.2212], ["N", 0.0, 0.8333, 0.2212], ["N", 1.0, 0.3333, 0.2212], ["H", 0.3333, 1.0, 0.2417], ["H", 0.1667, 0.1667, 0.2417], ["H", 0.3333, 0.5, 0.2417], ["H", 0.5, 0.8333, 0.2417], ["H", 0.6667, 0.6667, 0.2417], ["H", 0.6667, 0.1667, 0.2417], ["H", 0.8333, 0.5, 0.2417], ["H", 0.0, 0.8333, 0.2417], ["H", 1.0, 0.3333, 0.2417], ["Ba", 0.5113, 0.3614, 0.9257], ["Ba", 0.2945, 0.5519, 0.7669], ["O", 0.7074, 0.5769, 0.7422], ["O", 0.3635, 0.8022, 0.7416], ["O", 0.9652, 0.5198, 0.8696], ["O", 0.8234, 0.781, 0.643], ["O", 0.6022, 0.3795, 0.8737], ["O", 0.1777, 0.7738, 0.7035], ["O", 0.6481, 0.8064, 0.9658], ["O", 0.3922, 0.0217, 0.7704], ["Si", 0.9215, 0.4947, 0.8378], ["Si", 0.5053, 0.6768, 0.9523], ["O", 0.1029, 0.787, 0.8749], ["O", 0.8813, 0.3387, 0.8288], ["O", 0.8526, 0.2143, 0.6928], ["O", 0.4089, 0.4154, 0.5966], ["O", 0.7844, 0.5101, 0.8349], ["O", 0.3667, 0.6782, 0.964], ["O", 0.7035, 0.9973, 0.661], ["Si", 0.3483, 0.8624, 0.7723], ["O", 0.1382, 0.4143, 0.6334], ["Ba", 0.443, 0.2331, 0.7445], ["O", 0.7349, 0.3505, 0.7469], ["O", 0.9915, 0.8546, 0.7193], ["O", 0.9007, 0.5868, 0.7751], ["O", 0.2441, 0.4887, 0.7131], ["Si", 0.1465, 0.5542, 0.6187], ["O", 0.3802, 0.1672, 0.5997], ["O", 0.0447, 0.6065, 0.8183], ["Si", 0.7948, 0.6816, 0.6689], ["Si", 0.6478, 0.1493, 0.9518], ["O", 0.1602, 0.6585, 0.6416], ["O", 0.281, 0.6229, 0.5987], ["O", 0.578, 0.6614, 0.7768], ["O", 0.6272, 0.1291, 0.9196], ["O", 0.7859, 0.1431, 0.9621], ["Ba", 0.4894, 0.8104, 0.6395], ["O", 0.0126, 0.8199, 0.8029], ["O", 0.4717, 0.3424, 0.644], ["O", 0.9479, 0.6987, 0.6773], ["Si", 0.1761, 0.148, 0.8918], ["O", 0.7587, 0.843, 0.7395], ["O", 0.4808, 0.3258, 0.6962], ["O", 0.2181, 0.218, 0.6312], ["O", 0.4347, 0.9977, 0.7032], ["Si", 0.9098, 0.0332, 0.8602], ["O", 0.1395, 0.7959, 0.9609], ["O", 0.906, 0.0144, 0.6961], ["Si", 0.8128, 0.5154, 0.748], ["O", 0.7524, 0.9754, 0.869], ["O", 0.9765, 0.1851, 0.8459], ["O", 0.0685, 0.2328, 0.5946], ["Si", 0.8554, 0.8737, 0.7129], ["O", 0.1994, 0.9893, 0.8398], ["O", 0.9966, 0.6464, 0.9185], ["Si", 0.6386, 0.6761, 0.7477], ["O", 0.1891, 0.2027, 0.9221], ["Si", 0.5101, 0.43, 0.6725], ["Ba", 0.1189, 0.92, 0.6467], ["Ba", 0.3526, 0.8432, 0.9258], ["O", 0.8575, 0.6647, 0.9615], ["O", 0.9955, 0.4858, 0.5998], ["Ba", 0.6292, 0.8158, 0.8191], ["O", 0.9938, 0.5185, 0.9629], ["O", 0.4917, 0.9911, 0.5966], ["O", 0.3984, 0.7391, 0.6927], ["Si", 0.8165, 0.7999, 0.6102], ["O", 0.7059, 0.363, 0.5982], ["O", 0.3803, 0.0129, 0.641], ["Si", 0.829, 0.3465, 0.6124], ["Si", 0.6944, 0.5319, 0.8597], ["O", 0.4465, 0.5377, 0.6754], ["O", 0.0352, 0.1584, 0.7553], ["O", 0.8197, 0.6416, 0.881], ["O", 0.8005, 0.0989, 0.8033], ["O", 0.9605, 0.9428, 0.6023], ["Si", 0.1681, 0.1785, 0.9544], ["Ba", 0.793, 0.946, 0.9258], ["O", 0.751, 0.7474, 0.6931], ["Si", 0.1272, 0.213, 0.7815], ["Ba", 0.8031, 0.1402, 0.7492], ["Si", 0.065, 0.9573, 0.8211], ["O", 0.8212, 0.2075, 0.6], ["O", 0.6785, 0.8086, 0.6011], ["Si", 0.2383, 0.9388, 0.8682], ["O", 0.1739, 0.7511, 0.775], ["O", 0.163, 0.3127, 0.9651], ["Ba", 0.6399, 0.1488, 0.8698], ["O", 0.0064, 0.0489, 0.8864], ["O", 0.2939, 0.3178, 0.7782], ["Si", 0.3504, 0.8386, 0.7106], ["O", 0.978, 0.1563, 0.6501], ["O", 0.6004, 0.5868, 0.846], ["O", 0.5069, 0.0127, 0.9642], ["O", 0.8397, 0.3617, 0.6438], ["Si", 0.9689, 0.6495, 0.8869], ["O", 0.4204, 0.8047, 0.7923], ["O", 0.3101, 0.1763, 0.9633], ["O", 0.5092, 0.6254, 0.7263], ["Si", 0.0174, 0.7315, 0.7082], ["Si", 0.8528, 0.0953, 0.6741], ["Si", 0.3958, 0.592, 0.7023], ["Ba", 0.3903, 0.339, 0.8317], ["Si", 0.9276, 0.2264, 0.8182], ["O", 0.9287, 0.9297, 0.8387], ["Si", 0.0348, 0.6937, 0.7927], ["O", 0.6789, 0.5232, 0.666], ["O", 0.9342, 0.5838, 0.7236], ["O", 0.0691, 0.3067, 0.7991], ["Si", 0.9927, 0.6546, 0.9516], ["Si", 0.3703, 0.0122, 0.6093], ["O", 0.5006, 0.5306, 0.9618], ["Ba", 0.6082, 0.1895, 0.6712], ["O", 0.2572, 0.2723, 0.8718], ["O", 0.8196, 0.6675, 0.5978], ["O", 0.0244, 0.0334, 0.9622], ["O", 0.384, 0.9444, 0.8689], ["Ba", 0.0383, 0.4651, 0.6816], ["O", 0.2143, 0.8969, 0.5985], ["O", 0.2425, 0.0438, 0.8921], ["O", 0.1163, 0.094, 0.8029], ["Si", 0.088, 0.25, 0.6267], ["O", 0.5203, 0.7162, 0.9212], ["O", 0.6497, 0.2922, 0.9621], ["Si", 0.3746, 0.2952, 0.618]]}, "structure_after_r2scan": {"lattice_angstrom": [[9.567, 5.524, 0.0], [-9.567, 5.524, 0.0], [0.0, 0.0, 49.849]], "sites_fractional": [["Ga", 0.0025, 0.5023, 0.5611], ["Ga", 0.1711, 0.8425, 0.5632], ["Ga", 0.9988, 0.9988, 0.566], ["Ga", 0.161, 0.3261, 0.5631], ["Ga", 0.3273, 0.6613, 0.563], ["Ga", 0.3404, 0.1688, 0.5604], ["Ga", 0.4929, 0.4932, 0.563], ["Ga", 0.6675, 0.8298, 0.5639], ["Ga", 0.5056, 0.0001, 0.5606], ["Ga", 0.6722, 0.3349, 0.5628], ["Ga", 0.8326, 0.663, 0.5617], ["Ga", 0.8366, 0.1727, 0.5649], ["N", 0.1671, 0.673, 0.5504], ["N", 0.3387, 0.0026, 0.5487], ["N", 0.1682, 0.1613, 0.5509], ["N", 0.3274, 0.4952, 0.5501], ["N", 0.4995, 0.8274, 0.5511], ["N", 0.5057, 0.3349, 0.5496], ["N", 0.6611, 0.661, 0.5502], ["N", 0.834, 0.0023, 0.552], ["N", 0.6697, 0.1675, 0.5494], ["N", 0.837, 0.5012, 0.549], ["N", 0.0014, 0.8352, 0.5505], ["N", 0.0013, 0.3354, 0.5493], ["Ga", 0.1666, 0.6679, 0.5109], ["Ga", 0.3337, 0.0, 0.5101], ["Ga", 0.1659, 0.1652, 0.5111], ["Ga", 0.3322, 0.499, 0.511], ["Ga", 0.5003, 0.832, 0.5111], ["Ga", 0.5017, 0.3342, 0.5105], ["Ga", 0.6655, 0.6658, 0.511], ["Ga", 0.8339, 0.0011, 0.5119], ["Ga", 0.6679, 0.1675, 0.5108], ["Ga", 0.8338, 0.5003, 0.5103], ["Ga", 0.0006, 0.8343, 0.5113], ["Ga", 0.9997, 0.3331, 0.5107], ["N", 0.0, 0.5, 0.4979], ["N", 0.1667, 0.8333, 0.4979], ["N", 0.0, 0.0, 0.4979], ["N", 0.1667, 0.3333, 0.4979], ["N", 0.3333, 0.6667, 0.4979], ["N", 0.3333, 0.1667, 0.4979], ["N", 0.5, 0.5, 0.4979], ["N", 0.6667, 0.8333, 0.4979], ["N", 0.5, 0.0, 0.4979], ["N", 0.6667, 0.3333, 0.4979], ["N", 0.8333, 0.6667, 0.4979], ["N", 0.8333, 0.1667, 0.4979], ["Ga", 0.0, 0.5, 0.4587], ["Ga", 0.1667, 0.8333, 0.4587], ["Ga", 0.0, 0.0, 0.4587], ["Ga", 0.1667, 0.3333, 0.4587], ["Ga", 0.3333, 0.6667, 0.4587], ["Ga", 0.3333, 0.1667, 0.4587], ["Ga", 0.5, 0.5, 0.4587], ["Ga", 0.6667, 0.8333, 0.4587], ["Ga", 0.5, 0.0, 0.4587], ["Ga", 0.6667, 0.3333, 0.4587], ["Ga", 0.8333, 0.6667, 0.4587], ["Ga", 0.8333, 0.1667, 0.4587], ["N", 0.1667, 0.6667, 0.4458], ["N", 0.3333, 1.0, 0.4458], ["N", 0.1667, 0.1667, 0.4458], ["N", 0.3333, 0.5, 0.4458], ["N", 0.5, 0.8333, 0.4458], ["N", 0.5, 0.3333, 0.4458], ["N", 0.6667, 0.6667, 0.4458], ["N", 0.8333, 1.0, 0.4458], ["N", 0.6667, 0.1667, 0.4458], ["N", 0.8333, 0.5, 0.4458], ["N", 0.0, 0.8333, 0.4458], ["N", 1.0, 0.3333, 0.4458], ["Ga", 0.1667, 0.6667, 0.4066], ["Ga", 0.3333, 1.0, 0.4066], ["Ga", 0.1667, 0.1667, 0.4066], ["Ga", 0.3333, 0.5, 0.4066], ["Ga", 0.5, 0.8333, 0.4066], ["Ga", 0.5, 0.3333, 0.4066], ["Ga", 0.6667, 0.6667, 0.4066], ["Ga", 0.8333, 1.0, 0.4066], ["Ga", 0.6667, 0.1667, 0.4066], ["Ga", 0.8333, 0.5, 0.4066], ["Ga", 0.0, 0.8333, 0.4066], ["Ga", 1.0, 0.3333, 0.4066], ["N", 0.0, 0.5, 0.3937], ["N", 0.1667, 0.8333, 0.3937], ["N", 0.0, 0.0, 0.3937], ["N", 0.1667, 0.3333, 0.3937], ["N", 0.3333, 0.6667, 0.3937], ["N", 0.3333, 0.1667, 0.3937], ["N", 0.5, 0.5, 0.3937], ["N", 0.6667, 0.8333, 0.3937], ["N", 0.5, 0.0, 0.3937], ["N", 0.6667, 0.3333, 0.3937], ["N", 0.8333, 0.6667, 0.3937], ["N", 0.8333, 0.1667, 0.3937], ["Ga", 0.0, 0.5, 0.3545], ["Ga", 0.1667, 0.8333, 0.3545], ["Ga", 0.0, 0.0, 0.3545], ["Ga", 0.1667, 0.3333, 0.3545], ["Ga", 0.3333, 0.6667, 0.3545], ["Ga", 0.3333, 0.1667, 0.3545], ["Ga", 0.5, 0.5, 0.3545], ["Ga", 0.6667, 0.8333, 0.3545], ["Ga", 0.5, 0.0, 0.3545], ["Ga", 0.6667, 0.3333, 0.3545], ["Ga", 0.8333, 0.6667, 0.3545], ["Ga", 0.8333, 0.1667, 0.3545], ["N", 0.1667, 0.6667, 0.3416], ["N", 0.3333, 1.0, 0.3416], ["N", 0.1667, 0.1667, 0.3416], ["N", 0.3333, 0.5, 0.3416], ["N", 0.5, 0.8333, 0.3416], ["N", 0.5, 0.3333, 0.3416], ["N", 0.6667, 0.6667, 0.3416], ["N", 0.8333, 1.0, 0.3416], ["N", 0.6667, 0.1667, 0.3416], ["N", 0.8333, 0.5, 0.3416], ["N", 0.0, 0.8333, 0.3416], ["N", 1.0, 0.3333, 0.3416], ["H", 0.3333, 1.0, 0.3211], ["H", 0.1667, 0.1667, 0.3211], ["H", 0.3333, 0.5, 0.3211], ["H", 0.5, 0.8333, 0.3211], ["H", 0.6667, 0.6667, 0.3211], ["H", 0.6667, 0.1667, 0.3211], ["H", 0.8333, 0.5, 0.3211], ["H", 0.0, 0.8333, 0.3211], ["H", 1.0, 0.3333, 0.3211], ["Ga", 0.998, 0.4988, 0.9993], ["Ga", 0.1632, 0.8299, 0.9985], ["Ga", 0.0011, 0.0022, 0.9997], ["Ga", 0.1655, 0.3345, 0.0016], ["Ga", 0.3336, 0.6672, 0.0006], ["Ga", 0.3314, 0.167, 0.0002], ["Ga", 0.4985, 0.5026, 0.9992], ["Ga", 0.666, 0.833, 0.0022], ["Ga", 0.4982, 0.9983, 0.0011], ["Ga", 0.6652, 0.3306, 0.9991], ["Ga", 0.8322, 0.6655, 0.9987], ["Ga", 0.8288, 0.1652, 0.9991], ["N", 0.1663, 0.666, 0.0126], ["N", 0.329, 0.9977, 0.0119], ["N", 0.1658, 0.1661, 0.0141], ["N", 0.3334, 0.5008, 0.0134], ["N", 0.4993, 0.8341, 0.0141], ["N", 0.5, 0.3354, 0.0115], ["N", 0.6677, 0.6647, 0.013], ["N", 0.8343, 0.0017, 0.0123], ["N", 0.6646, 0.1663, 0.0136], ["N", 0.8298, 0.4977, 0.0124], ["N", 0.9989, 0.8339, 0.012], ["N", 0.9955, 0.3319, 0.0122], ["Ga", 0.1667, 0.6667, 0.0517], ["Ga", 0.3321, 0.9992, 0.0516], ["Ga", 0.1664, 0.1663, 0.0524], ["Ga", 0.3338, 0.5003, 0.0522], ["Ga", 0.4997, 0.8335, 0.0526], ["Ga", 0.5005, 0.3341, 0.0514], ["Ga", 0.6673, 0.6657, 0.052], ["Ga", 0.8342, 0.001, 0.0518], ["Ga", 0.6668, 0.167, 0.0521], ["Ga", 0.8326, 0.4996, 0.0515], ["Ga", 0.9999, 0.8335, 0.0514], ["Ga", 0.9989, 0.3333, 0.0517], ["N", 0.0, 0.5, 0.0649], ["N", 0.1667, 0.8333, 0.0649], ["N", 0.0, 0.0, 0.0649], ["N", 0.1667, 0.3333, 0.0649], ["N", 0.3333, 0.6667, 0.0649], ["N", 0.3333, 0.1667, 0.0649], ["N", 0.5, 0.5, 0.0649], ["N", 0.6667, 0.8333, 0.0649], ["N", 0.5, 0.0, 0.0649], ["N", 0.6667, 0.3333, 0.0649], ["N", 0.8333, 0.6667, 0.0649], ["N", 0.8333, 0.1667, 0.0649], ["Ga", 0.0, 0.5, 0.1042], ["Ga", 0.1667, 0.8333, 0.1042], ["Ga", 0.0, 0.0, 0.1042], ["Ga", 0.1667, 0.3333, 0.1042], ["Ga", 0.3333, 0.6667, 0.1042], ["Ga", 0.3333, 0.1667, 0.1042], ["Ga", 0.5, 0.5, 0.1042], ["Ga", 0.6667, 0.8333, 0.1042], ["Ga", 0.5, 0.0, 0.1042], ["Ga", 0.6667, 0.3333, 0.1042], ["Ga", 0.8333, 0.6667, 0.1042], ["Ga", 0.8333, 0.1667, 0.1042], ["N", 0.1667, 0.6667, 0.117], ["N", 0.3333, 1.0, 0.117], ["N", 0.1667, 0.1667, 0.117], ["N", 0.3333, 0.5, 0.117], ["N", 0.5, 0.8333, 0.117], ["N", 0.5, 0.3333, 0.117], ["N", 0.6667, 0.6667, 0.117], ["N", 0.8333, 1.0, 0.117], ["N", 0.6667, 0.1667, 0.117], ["N", 0.8333, 0.5, 0.117], ["N", 0.0, 0.8333, 0.117], ["N", 1.0, 0.3333, 0.117], ["Ga", 0.1667, 0.6667, 0.1563], ["Ga", 0.3333, 1.0, 0.1563], ["Ga", 0.1667, 0.1667, 0.1563], ["Ga", 0.3333, 0.5, 0.1563], ["Ga", 0.5, 0.8333, 0.1563], ["Ga", 0.5, 0.3333, 0.1563], ["Ga", 0.6667, 0.6667, 0.1563], ["Ga", 0.8333, 1.0, 0.1563], ["Ga", 0.6667, 0.1667, 0.1563], ["Ga", 0.8333, 0.5, 0.1563], ["Ga", 0.0, 0.8333, 0.1563], ["Ga", 1.0, 0.3333, 0.1563], ["N", 0.0, 0.5, 0.1691], ["N", 0.1667, 0.8333, 0.1691], ["N", 0.0, 0.0, 0.1691], ["N", 0.1667, 0.3333, 0.1691], ["N", 0.3333, 0.6667, 0.1691], ["N", 0.3333, 0.1667, 0.1691], ["N", 0.5, 0.5, 0.1691], ["N", 0.6667, 0.8333, 0.1691], ["N", 0.5, 0.0, 0.1691], ["N", 0.6667, 0.3333, 0.1691], ["N", 0.8333, 0.6667, 0.1691], ["N", 0.8333, 0.1667, 0.1691], ["Ga", 0.0, 0.5, 0.2084], ["Ga", 0.1667, 0.8333, 0.2084], ["Ga", 0.0, 0.0, 0.2084], ["Ga", 0.1667, 0.3333, 0.2084], ["Ga", 0.3333, 0.6667, 0.2084], ["Ga", 0.3333, 0.1667, 0.2084], ["Ga", 0.5, 0.5, 0.2084], ["Ga", 0.6667, 0.8333, 0.2084], ["Ga", 0.5, 0.0, 0.2084], ["Ga", 0.6667, 0.3333, 0.2084], ["Ga", 0.8333, 0.6667, 0.2084], ["Ga", 0.8333, 0.1667, 0.2084], ["N", 0.1667, 0.6667, 0.2212], ["N", 0.3333, 1.0, 0.2212], ["N", 0.1667, 0.1667, 0.2212], ["N", 0.3333, 0.5, 0.2212], ["N", 0.5, 0.8333, 0.2212], ["N", 0.5, 0.3333, 0.2212], ["N", 0.6667, 0.6667, 0.2212], ["N", 0.8333, 1.0, 0.2212], ["N", 0.6667, 0.1667, 0.2212], ["N", 0.8333, 0.5, 0.2212], ["N", 0.0, 0.8333, 0.2212], ["N", 1.0, 0.3333, 0.2212], ["H", 0.3333, 1.0, 0.2417], ["H", 0.1667, 0.1667, 0.2417], ["H", 0.3333, 0.5, 0.2417], ["H", 0.5, 0.8333, 0.2417], ["H", 0.6667, 0.6667, 0.2417], ["H", 0.6667, 0.1667, 0.2417], ["H", 0.8333, 0.5, 0.2417], ["H", 0.0, 0.8333, 0.2417], ["H", 1.0, 0.3333, 0.2417], ["Ba", 0.5043, 0.363, 0.9251], ["Ba", 0.3093, 0.5589, 0.7669], ["O", 0.7257, 0.5962, 0.742], ["O", 0.3716, 0.8102, 0.7431], ["O", 0.9681, 0.5226, 0.8698], ["O", 0.8255, 0.7818, 0.6431], ["O", 0.5961, 0.3714, 0.8725], ["O", 0.195, 0.7933, 0.7044], ["O", 0.6509, 0.8105, 0.9659], ["O", 0.4084, 0.0297, 0.7732], ["Si", 0.9256, 0.4995, 0.8378], ["Si", 0.5085, 0.6811, 0.9523], ["O", 0.0886, 0.7904, 0.8742], ["O", 0.8877, 0.3458, 0.8279], ["O", 0.8633, 0.225, 0.6932], ["O", 0.4207, 0.4292, 0.5972], ["O", 0.786, 0.5109, 0.8352], ["O", 0.3695, 0.6807, 0.9643], ["O", 0.7136, 0.0069, 0.6619], ["Si", 0.3565, 0.8682, 0.774], ["O", 0.1455, 0.425, 0.6341], ["Ba", 0.447, 0.2297, 0.744], ["O", 0.7427, 0.3628, 0.7453], ["O", 0.0067, 0.8701, 0.72], ["O", 0.9095, 0.59, 0.7754], ["O", 0.2576, 0.5054, 0.7129], ["Si", 0.1523, 0.5631, 0.619], ["O", 0.3841, 0.1757, 0.6005], ["O", 0.0498, 0.6157, 0.8192], ["Si", 0.8063, 0.6909, 0.67], ["Si", 0.6464, 0.15, 0.9515], ["O", 0.1665, 0.6662, 0.6421], ["O", 0.2869, 0.6325, 0.5991], ["O", 0.5908, 0.6735, 0.7766], ["O", 0.63, 0.1259, 0.9195], ["O", 0.7855, 0.147, 0.9625], ["Ba", 0.4972, 0.8198, 0.6394], ["O", 0.0108, 0.8227, 0.8036], ["O", 0.4896, 0.3617, 0.6437], ["O", 0.9631, 0.7152, 0.6778], ["Si", 0.1742, 0.154, 0.8922], ["O", 0.7716, 0.8586, 0.7396], ["O", 0.4778, 0.3298, 0.6959], ["O", 0.2327, 0.2363, 0.6328], ["O", 0.4543, 0.016, 0.707], ["Si", 0.9116, 0.043, 0.8599], ["O", 0.1402, 0.7954, 0.9613], ["O", 0.9227, 0.0286, 0.6959], ["Si", 0.8248, 0.5279, 0.7474], ["O", 0.7531, 0.9852, 0.8681], ["O", 0.9827, 0.193, 0.8449], ["O", 0.0809, 0.2426, 0.5955], ["Si", 0.8712, 0.8898, 0.7134], ["O", 0.2, 0.9957, 0.8402], ["O", 0.0, 0.6494, 0.9185], ["Si", 0.6529, 0.691, 0.7476], ["O", 0.1906, 0.2098, 0.9225], ["Si", 0.5198, 0.4412, 0.6731], ["Ba", 0.1209, 0.9484, 0.6473], ["Ba", 0.3511, 0.839, 0.9253], ["O", 0.8586, 0.6647, 0.9618], ["O", 0.0009, 0.4911, 0.6001], ["Ba", 0.6342, 0.8159, 0.8201], ["O", 0.9933, 0.5183, 0.963], ["O", 0.4928, 0.9976, 0.5975], ["O", 0.4154, 0.7582, 0.6937], ["Si", 0.8191, 0.8017, 0.6104], ["O", 0.7101, 0.3651, 0.5986], ["O", 0.3809, 0.0218, 0.642], ["Si", 0.8352, 0.351, 0.6125], ["Si", 0.6907, 0.5261, 0.8595], ["O", 0.4622, 0.5545, 0.6756], ["O", 0.034, 0.1538, 0.7549], ["O", 0.8102, 0.63, 0.8823], ["O", 0.803, 0.1041, 0.8029], ["O", 0.9624, 0.9463, 0.6025], ["Si", 0.1678, 0.1822, 0.9545], ["Ba", 0.7896, 0.9581, 0.9258], ["O", 0.7672, 0.763, 0.6936], ["Si", 0.1289, 0.214, 0.7806], ["Ba", 0.8037, 0.1449, 0.7493], ["Si", 0.0651, 0.9617, 0.8214], ["O", 0.828, 0.2118, 0.6002], ["O", 0.6812, 0.811, 0.6014], ["Si", 0.2298, 0.9396, 0.8689], ["O", 0.1817, 0.765, 0.7763], ["O", 0.1658, 0.3175, 0.9656], ["Ba", 0.6323, 0.1463, 0.8691], ["O", 0.0041, 0.0619, 0.8868], ["O", 0.296, 0.3172, 0.7773], ["Si", 0.3654, 0.8538, 0.7122], ["O", 0.9885, 0.1648, 0.6503], ["O", 0.5978, 0.5829, 0.846], ["O", 0.5068, 0.0126, 0.9641], ["O", 0.8464, 0.3669, 0.6439], ["Si", 0.9648, 0.6484, 0.8871], ["O", 0.4225, 0.8032, 0.7939], ["O", 0.3091, 0.1787, 0.9636], ["O", 0.5227, 0.6398, 0.7263], ["Si", 0.0337, 0.7481, 0.7086], ["Si", 0.8639, 0.1066, 0.6745], ["Si", 0.4101, 0.6085, 0.7024], ["Ba", 0.3871, 0.3333, 0.8316], ["Si", 0.9317, 0.2326, 0.8172], ["O", 0.9306, 0.9357, 0.8395], ["Si", 0.0401, 0.7007, 0.7933], ["O", 0.6922, 0.5302, 0.6697], ["O", 0.9517, 0.6002, 0.7241], ["O", 0.0719, 0.3103, 0.7978], ["Si", 0.9935, 0.655, 0.9517], ["Si", 0.3714, 0.0188, 0.6103], ["O", 0.5035, 0.5345, 0.9618], ["Ba", 0.6177, 0.2, 0.672], ["O", 0.2614, 0.2786, 0.8726], ["O", 0.8222, 0.6698, 0.5979], ["O", 0.0238, 0.0377, 0.9623], ["O", 0.3734, 0.9407, 0.8709], ["Ba", 0.0475, 0.4776, 0.682], ["O", 0.2158, 0.9053, 0.5991], ["O", 0.2321, 0.0431, 0.8928], ["O", 0.1174, 0.0984, 0.8031], ["Si", 0.0994, 0.2628, 0.6274], ["O", 0.5222, 0.7218, 0.9213], ["O", 0.6455, 0.2917, 0.9618], ["Si", 0.387, 0.309, 0.6184]]}, "definitions": "The barrier for holes is the channel's valence edge less the insulator's, and that for electrons is the insulator's conduction edge less the channel's. By our own rule, the glass's valence edge passes over one filled level for every 20 anions, which in oxides usually puts it 0.2 to 0.7 eV under the highest, and with nitrogen can put it further. Its conduction edge passes over up to as many empty levels that are spread over fewer than ten atoms.", "run_times": ["r²SCAN and HSE06 on the channel's crystal (4 atoms): 11 s on 16 vCPUs (Intel Xeon).", "melt, quench and vibrations of the glass with PET-MAD, 6 runs (108 atoms): 2,152 to 2,339 s each on 4 vCPUs (AMD EPYC).", "r²SCAN relaxation of the glass in the DFT code, 6 runs (108 atoms): 234 to 599 s each on 16 vCPUs (AMD EPYC).", "levels of the glass in the DFT code, once with HSE06 and twice with dielectric-dependent PBE0, 6 runs (108 atoms): 282 to 669 s each on 16 vCPUs (AMD EPYC, Intel Xeon).", "melt and quench of the insulator on the channel with PET-MAD, 10 runs (293 atoms): 601 to 5,399 s each on 16 vCPUs (AMD EPYC, Intel Xeon).", "r²SCAN relaxation of the stack in the DFT code, 10 runs (383 atoms): 411 to 1,844 s each on 16 vCPUs (AMD EPYC, Intel Xeon)."]}